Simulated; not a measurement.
{"material": "amorphous Ge₄₇Sb₁₅Se₃₈", "family": "selector and phase-change alloys", "design": {"base": "Ge", "second": "Se", "second_percent": 38, "third": "Sb", "third_percent": 15, "fourth": null, "fourth_percent": 0}, "nominal_atomic_percent": {"Ge": 47.0, "Sb": 15.0, "Se": 38.0}, "method": "One cell of this glass, which learned potentials quenched from the melt and DFT then relaxed. One cell's values scatter about the glass's. The melts were cooled under a load, which was chosen to bring six trial glasses near their measured densities. So fast a quench leaves more disorder than a real glass has, and the composition may really crystallise or unmix. VASP then calculated the cells in r²SCAN+rVV10 at one k-point, without spin. A cell counts as relaxed if no force is over 0.15 eV/Å. A learned potential proposes how the ions follow a strain or a field, and directions in which it slides are pinned. That can leave one cell's modulus a fifth too high. The moduli are Voigt's averages, an upper bound. Neighbours are counted within 0.4 Å of the sum of their covalent radii but not across four-membered rings, and their means are over the atoms. The mean bond length averages each kind of bond's median. The formation energy is from the elements' crystals and molecules, whose runs had their own cutoff and k-meshes, with no correction. The electrons' responses are plain r²SCAN's. The spectrum is of independent electrons on a finer mesh, with the empty bands raised by HSE06's shift. Tauc's line is fitted where α is 100,000 to 400,000 per cm. The index is at 1550 nm, from that spectrum alone. The index leaves out the defects' absorption, below the Tauc gap or under 0.25 eV in r²SCAN. A nearly gapless cell's index can be a fifth from the others'.", "check_against_measurements": {"summary": "Against measurements on chalcogenide films and glasses, this method's mean error, and its root-mean-square error in a change, were: density 3% low and 4% (32 cases, and 1 with no value); Young's modulus 14% low and 20% (32 cases); index 7% high and 11% (18 cases); dielectric constant κ 4% high and 24% (8 cases, and 2 with no value); Tauc gap 22% low and 29% (27 cases). Over amorphous materials of all sorts, they were 1% high and 2% for 50 bond lengths, and 1% high and 13% for 53 coordination numbers. Between like materials the Tauc gap did no better than predicting no change. There were too few cases to judge dielectric constant κ. No formation energy or thermal conductivity was compared.", "properties": {"density": {"bar": "met", "least_change_taken_as_resolved": "10%"}, "Young's modulus": {"bar": "missed, with an error in a change of 20%, against a bar of 13% and 44% for predicting no change", "least_change_taken_as_resolved": "22%"}, "refractive index": {"bar": "missed, with an error in a change of 11%, against a bar of 3.5% and 22% for predicting no change", "least_change_taken_as_resolved": "13%"}, "mean bond length": {"bar": "missed, with an error in a change of 2.7% among films, against a bar of 2% and 22% for predicting no change", "least_change_taken_as_resolved": "4%"}, "mean coordination number": {"bar": "missed, with an error in a change of 13% (15% among films), against a bar of 10% and 69% for predicting no change", "least_change_taken_as_resolved": "17%"}}, "failed": {"Tauc gap, between like materials": "an error in a change of 29%, against a bar of 9% and 24% for predicting no change"}}, "atoms_in_the_cell": {"Ge": 48, "Sb": 16, "Se": 39}, "density_g_per_cm3": 5.065, "youngs_modulus_gpa": 37.341, "mean_coordination": 3.165, "mean_bond_length_angstrom": 2.529, "formation_energy_ev_per_atom": -0.052, "refractive_index": 4.022, "tauc_gap_ev": 0.625, "bulk_modulus_gpa": 26.411, "shear_modulus_gpa": 14.767, "hse06_gap_between_levels_at_gamma_ev": 0.52, "failures": ["It gave no response to a field. Its ε∞ was very uneven or far too large, as a level in the gap can make it, and is left out."], "structure_from_the_learned_potential": {"cubic_cell_side_angstrom": 14.087, "positions_angstrom": {"Ge": [[8.952, 8.778, 9.368], [11.997, 1.573, 6.638], [0.368, 1.08, 6.551], [13.979, 1.135, 2.215], [2.184, 8.429, 10.012], [8.888, 8.125, 4.564], [3.479, 12.593, 7.632], [1.932, 12.684, 9.537], [0.963, 7.715, 13.361], [10.106, 13.291, 1.318], [2.249, 2.418, 7.472], [3.69, 4.615, 4.412], [7.612, 9.236, 2.699], [12.881, 2.076, 12.292], [12.916, 2.588, 9.827], [3.841, 2.563, 0.833], [1.57, 13.688, 4.887], [5.572, 11.404, 8.055], [11.563, 1.217, 1.465], [9.523, 9.825, 1.167], [5.546, 5.203, 12.496], [4.12, 8.624, 1.506], [5.489, 10.517, 10.423], [10.882, 12.118, 6.576], [11.329, 8.612, 4.893], [1.863, 7.636, 1.61], [2.608, 4.67, 6.616], [2.689, 0.488, 10.932], [13.714, 8.154, 7.521], [7.462, 13.016, 7.484], [4.022, 7.899, 8.372], [12.199, 4.136, 3.913], [7.253, 4.67, 4.535], [4.338, 12.489, 1.427], [6.965, 5.421, 8.014], [12.544, 6.769, 10.634], [4.551, 2.632, 3.179], [4.404, 4.161, 10.334], [8.941, 5.02, 9.697], [4.387, 5.482, 8.191], [7.932, 10.625, 10.74], [11.374, 8.927, 10.017], [0.588, 5.799, 5.393], [8.924, 1.047, 4.494], [0.972, 10.569, 10.699], [1.562, 1.699, 0.494], [1.524, 13.997, 12.971], [9.251, 10.794, 12.88]], "Sb": [[4.752, 9.591, 13.14], [1.916, 2.91, 10.091], [8.493, 2.938, 11.37], [4.432, 0.943, 7.075], [0.151, 10.293, 13.443], [7.73, 7.894, 7.028], [2.619, 11.703, 13.502], [4.143, 0.224, 4.286], [11.32, 12.79, 9.23], [5.324, 9.383, 6.368], [12.621, 7.48, 2.769], [10.605, 1.43, 8.866], [6.293, 11.119, 4.044], [6.207, 2.255, 9.791], [5.262, 0.144, 11.509], [6.254, 7.049, 1.753]], "Se": [[11.659, 7.203, 6.851], [11.034, 2.596, 13.701], [0.342, 13.004, 2.949], [0.39, 9.35, 2.438], [0.603, 3.378, 13.261], [9.202, 5.831, 3.832], [5.782, 8.12, 9.961], [5.381, 0.96, 14.009], [10.716, 7.776, 1.002], [7.358, 3.526, 6.571], [11.466, 10.203, 12.018], [3.872, 10.422, 3.047], [0.523, 6.677, 9.246], [11.201, 13.993, 5.007], [13.134, 6.342, 12.87], [2.829, 7.199, 11.954], [13.289, 10.145, 8.858], [1.26, 8.177, 5.88], [14.058, 13.702, 8.593], [13.257, 13.784, 12.661], [8.192, 13.578, 2.708], [6.528, 7.522, 13.191], [11.214, 11.299, 1.972], [1.826, 5.617, 3.083], [6.882, 3.061, 2.838], [11.441, 3.788, 6.184], [6.255, 11.352, 0.27], [12.429, 10.662, 5.46], [11.608, 4.793, 9.64], [8.561, 12.754, 9.768], [9.064, 7.015, 11.031], [9.429, 13.163, 13.127], [10.315, 2.59, 2.961], [5.451, 6.274, 4.619], [7.464, 4.131, 13.416], [3.887, 4.876, 0.173], [0.159, 2.608, 4.063], [2.171, 11.601, 5.89], [8.718, 11.186, 6.303]]}}, "structure_relaxed_by_dft": {"cubic_cell_side_angstrom": 14.08, "positions_angstrom": {"Ge": [[8.992, 8.761, 9.403], [12.073, 1.541, 6.652], [0.431, 0.996, 6.588], [13.982, 1.13, 2.248], [2.221, 8.524, 10.077], [8.889, 8.132, 4.69], [3.558, 12.582, 7.694], [1.919, 12.734, 9.542], [0.978, 7.718, 13.412], [10.134, 13.308, 1.291], [2.24, 2.403, 7.499], [3.651, 4.602, 4.334], [7.677, 9.22, 2.767], [12.869, 2.121, 12.381], [12.992, 2.541, 9.933], [3.904, 2.517, 0.824], [1.656, 13.673, 4.884], [5.673, 11.376, 8.038], [11.58, 1.242, 1.465], [9.5, 9.834, 1.166], [5.587, 5.214, 12.456], [4.208, 8.466, 1.569], [5.41, 10.555, 10.404], [10.907, 12.098, 6.53], [11.321, 8.57, 4.981], [1.894, 7.586, 1.666], [2.513, 4.63, 6.524], [2.514, 0.606, 10.958], [13.729, 8.093, 7.584], [7.493, 13.048, 7.414], [3.86, 8.067, 8.252], [12.173, 4.134, 3.94], [7.18, 4.68, 4.594], [4.298, 12.404, 1.306], [6.666, 5.515, 8.095], [12.527, 6.749, 10.684], [4.582, 2.605, 3.182], [4.333, 4.297, 10.293], [8.969, 5.064, 9.266], [4.157, 5.621, 8.124], [7.886, 10.604, 10.71], [11.43, 8.943, 10.004], [0.496, 5.773, 5.352], [8.966, 1.069, 4.538], [1.183, 10.691, 10.889], [1.607, 1.677, 0.56], [1.476, 13.963, 13.03], [9.248, 10.751, 12.849]], "Sb": [[4.793, 9.44, 13.223], [1.801, 3.039, 10.088], [8.534, 2.997, 11.088], [4.477, 0.981, 7.112], [0.154, 10.318, 13.469], [7.655, 7.937, 7.089], [2.683, 11.629, 13.21], [4.229, 0.214, 4.337], [11.251, 12.754, 9.235], [5.363, 9.465, 6.234], [12.538, 7.423, 2.802], [10.669, 1.42, 8.9], [6.234, 11.169, 3.852], [6.093, 2.338, 9.793], [5.124, 0.201, 11.431], [6.426, 6.967, 1.793]], "Se": [[11.678, 7.124, 6.922], [10.972, 2.639, 13.717], [0.377, 12.982, 2.979], [0.345, 9.258, 2.496], [0.597, 3.406, 13.396], [9.177, 5.82, 3.949], [5.633, 8.123, 9.929], [5.418, 0.925, 13.955], [10.678, 7.75, 1.012], [7.092, 3.56, 6.634], [11.496, 10.151, 12.074], [3.817, 10.379, 2.982], [0.546, 6.725, 9.395], [11.271, 13.991, 4.995], [13.151, 6.336, 12.932], [2.838, 7.189, 12.005], [13.278, 10.1, 8.782], [1.277, 8.101, 5.921], [14.042, 13.33, 8.284], [13.177, 13.817, 12.766], [8.237, 13.688, 2.655], [6.637, 7.512, 13.179], [11.21, 11.306, 1.954], [1.709, 5.513, 3.018], [6.911, 3.081, 2.85], [11.394, 3.722, 6.223], [6.26, 11.303, 0.287], [12.439, 10.629, 5.367], [11.749, 4.705, 9.729], [8.562, 12.766, 9.733], [9.06, 6.887, 10.912], [9.405, 13.137, 13.111], [10.31, 2.605, 2.983], [5.368, 6.311, 4.504], [7.571, 4.136, 13.224], [3.958, 4.837, 0.189], [0.144, 2.611, 4.082], [2.295, 11.589, 5.895], [8.737, 11.269, 6.141]]}}, "run_times": ["melt and quench on a learned NEP in LAMMPS, and an anneal on PET-MAD-S 1.6, 6 runs (97 to 103 atoms): 1,247 to 1,454 s each on 4 vCPUs (AMD EPYC).", "r²SCAN+rVV10 relaxation in VASP, 6 runs (97 to 103 atoms): 549 to 1,263 s each on 16 vCPUs (AMD EPYC).", "r²SCAN response to a field in VASP, 3 runs (97 to 103 atoms): 2,876 to 3,905 s each on 16 vCPUs (AMD EPYC).", "r²SCAN+rVV10 force constants in VASP, 3 runs (97 to 103 atoms): 410 to 729 s each on 16 vCPUs (AMD EPYC, Intel Xeon).", "r²SCAN+rVV10 elastic constants in VASP, 6 runs (97 to 103 atoms): 878 to 1,571 s each on 16 vCPUs (AMD EPYC).", "HSE06 levels in VASP, 4 runs (97 to 103 atoms): 171 to 471 s each on 16 vCPUs (AMD EPYC).", "r²SCAN optical spectrum in VASP, 4 runs (97 to 103 atoms): 486 to 744 s each on 16 vCPUs (AMD EPYC).", "r²SCAN response to a field in VASP, with no result: 112 s on 16 vCPUs (AMD EPYC)."]}